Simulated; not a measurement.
{"formula": "PdCl2", "space_group": "P2_1/c", "property": "infrared spectrum", "method": {"name": "r²SCAN+rVV10, from the harmonic vibrations at Γ and the Born charges, with the response to a field in r²SCAN", "program": "dft", "known_error": "In our tests of r²SCAN on 200 measured infrared and Raman lines of 41 crystals, half of the frequencies were within 1.6% and nine in ten within 7%, soft ones worst, but no intensity was compared with a measurement."}, "notes": ["By symmetry, the optical modes are 3Ag + 3Bg, seen in Raman spectra alone; and 5Au + 4Bu, seen in infrared spectra alone.", "Only a few kinds of bond are examined in naming a mode's motion, so it may also stretch others.", "The lines are at their harmonic, transverse frequencies. Stability away from Γ wasn't calculated. Intensities are areas, averaged over directions and for a mole of the formula as it's written. A relative one has the largest as 100, and is null where symmetry forbids the line. Brackets give the direction of the field that is absorbed. Only the main shares of the kinetic energy are given."], "caution": "The crystal's structure or ground state is in some doubt; see the notes after the results.", "structure": {"cell": {"a": 5.518, "b": 3.83, "c": 6.456, "beta": 107.63}, "sites": [["Pd", "2a", 0, 0, 0], ["Cl", "4e", 0.2575, 0.243, 0.8145]], "relaxed_in": "r²SCAN+rVV10", "starting_structure": "a calculated one from the Materials Project"}, "values": {"infrared_active_lines": 9, "strongest_line_cm-1": 335, "its_intensity_km_per_mol": 69.9, "total_intensity_km_per_mol": 123, "highest_polar_longitudinal_frequency_cm-1": 346, "lines": [{"frequency_cm-1": 52, "symmetry": "Ag", "relative_intensity": null, "raman_active": true, "kinetic_energy": "Cl 100%"}, {"frequency_cm-1": 112, "symmetry": "Au (∥ b)", "relative_intensity": 2, "raman_active": false, "kinetic_energy": "Pd 83%, Cl 17%"}, {"frequency_cm-1": 126, "symmetry": "Bu (⊥ b)", "relative_intensity": 0, "raman_active": false, "kinetic_energy": "Pd 95%"}, {"frequency_cm-1": 143, "symmetry": "Bu (⊥ b)", "relative_intensity": 0, "raman_active": false, "kinetic_energy": "Cl 95%"}, {"frequency_cm-1": 147, "symmetry": "Bg", "relative_intensity": null, "raman_active": true, "kinetic_energy": "Cl 100%"}, {"frequency_cm-1": 173, "symmetry": "Au (∥ b)", "relative_intensity": 1, "raman_active": false, "kinetic_energy": "Cl 70%, Pd 30%"}, {"frequency_cm-1": 190, "symmetry": "Au (∥ b)", "relative_intensity": 0, "raman_active": false, "kinetic_energy": "Pd 68%, Cl 32%"}, {"frequency_cm-1": 227, "symmetry": "Bg", "relative_intensity": null, "raman_active": true, "kinetic_energy": "Cl 100%"}, {"frequency_cm-1": 280, "symmetry": "Ag", "relative_intensity": null, "raman_active": true, "kinetic_energy": "Cl 100%"}, {"frequency_cm-1": 288, "symmetry": "Au (∥ b)", "relative_intensity": 3, "raman_active": false, "kinetic_energy": "Cl 68%, Pd 32%", "motion": "stretches Pd–Cl"}, {"frequency_cm-1": 291, "symmetry": "Ag", "relative_intensity": null, "raman_active": true, "kinetic_energy": "Cl 100%", "motion": "stretches Pd–Cl"}, {"frequency_cm-1": 328, "symmetry": "Bu (⊥ b)", "relative_intensity": 21, "raman_active": false, "kinetic_energy": "Cl 57%, Pd 43%", "motion": "stretches Pd–Cl"}, {"frequency_cm-1": 331, "symmetry": "Bg", "relative_intensity": null, "raman_active": true, "kinetic_energy": "Cl 100%", "motion": "stretches Pd–Cl"}, {"frequency_cm-1": 335, "symmetry": "Bu (⊥ b)", "relative_intensity": 100, "raman_active": false, "kinetic_energy": "Cl 64%, Pd 36%", "motion": "stretches Pd–Cl"}, {"frequency_cm-1": 338, "symmetry": "Au (∥ b)", "relative_intensity": 48, "raman_active": false, "kinetic_energy": "Cl 73%, Pd 27%", "motion": "stretches Pd–Cl"}]}, "ground_state": {"method": "r²SCAN+rVV10", "program": "dft", "energy_above_hull_meV_per_atom": 0, "magnetic_order": "none"}, "notes_on_the_results": {"notes": ["The Born charges, as means over directions and each element's atoms, are 1.05 for Pd and −0.52 for Cl. A line's dipole needn't follow from the mean Born charges, since their principal values run from 0.19 to 1.67 for Pd and from −1.18 to −0.10 for Cl.", "The remaining notes are on the crystal's structure and ground state.", "In our tests on compounds of Rh, Ir, Pd, Pt or Au with oxygen or a halogen, so narrow a gap in r²SCAN+rVV10 was typically 45 to 65% narrower than HSE06's, which may itself be too wide."]}, "run_times": {"this_property": ["r²SCAN+rVV10 finite-difference Γ-point phonons with their ground state (6 atoms, 160 k-points): 31 s on 16 vCPUs (AMD EPYC).", "r²SCAN DFPT permittivity and Born charges with their ground state (6 atoms, 160 k-points, further k-points of its own for the field's response): 20 s on 16 vCPUs (AMD EPYC).", "Together these used 14 vCPU-minutes."]}}